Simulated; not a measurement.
{"formula": "ScRuAl4", "space_group": "Pmma", "property": "electric field gradients and quadrupole couplings", "method": {"name": "r²SCAN", "program": "dft", "known_error": "In our tests on 74 crystals, 83 quadrupole couplings of various elements lay typically 10% from the measured ones, and within 25% four times in five, though small ones can be far off."}, "notes": ["The gradients are for atoms at rest. Vzz is the tensor's principal value of largest size. A coupling is the size of eQVzz/h, for the isotope's tabulated quadrupole moment Q (Stone, IAEA, INDC(NDS)-0833, 2021). A site's number counts its element's sites in the structure's order."], "caution": "Some of these results are doubtful; see the notes after them.", "structure": {"cell": {"a": 7.72, "b": 4.016, "c": 6.604}, "sites": [["Sc", "2e", 0.25, 0, 0.3817], ["Ru", "2e", 0.25, 0, 0.7937], ["Al", "2a", 0, 0, 0], ["Al", "2f", 0.25, 0.5, 0.05], ["Al", "4j", 0.0619, 0.5, 0.6886]], "relaxed_in": "r²SCAN", "starting_structure": "a calculated one from the Alexandria database"}, "values": {"sites": {"Sc": {"Vzz_1e21_V_per_m2": -3.26, "asymmetry": 0.92, "isotope": "45Sc", "quadrupole_coupling_size_MHz": 17.3, "highest_NQR_line_MHz": 3.38}, "Ru": {"Vzz_1e21_V_per_m2": -2.18, "asymmetry": 0.63, "isotope": "101Ru", "quadrupole_coupling_size_MHz": 24.2, "highest_NQR_line_MHz": 6.82}, "Al1": {"Vzz_1e21_V_per_m2": -5.78, "asymmetry": 0.06, "Vzz_axis": "towards a neighbouring Ru", "isotope": "27Al", "quadrupole_coupling_size_MHz": 20.5, "highest_NQR_line_MHz": 6.15}, "Al2": {"Vzz_1e21_V_per_m2": 1.76, "asymmetry": 0.61, "Vzz_axis": "along a", "isotope": "27Al", "quadrupole_coupling_size_MHz": 6.22, "highest_NQR_line_MHz": 1.76}, "Al3": {"Vzz_1e21_V_per_m2": 1.88, "asymmetry": 0.59, "Vzz_axis": "at 81° to its shortest bond (to Ru)", "isotope": "27Al", "quadrupole_coupling_size_MHz": 6.65, "highest_NQR_line_MHz": 1.88}}}, "ground_state": {"method": "r²SCAN", "program": "dft", "energy_above_hull_meV_per_atom": 103, "magnetic_order": "none"}, "notes_on_the_results": {"notes": ["By Löwdin's projections, Al1's p orbital along the axis of Vzz holds 0.82 electrons, and the two across it 0.67 each on average; Al2's p orbital along the axis of Vzz holds 0.69 electrons, and the two across it 0.79 each on average; Al3's p orbital along the axis of Vzz holds 0.72 electrons, and the two across it 0.79 each on average. These counts move charge from anions to cations, so they compare only between sites with like neighbours, and to about 0.03 electron. In our tests an imbalance of under 0.2 electron followed the gradient poorly.", "At Sc and Ru, a coarser mesh of k-points may change the gradient by up to a quarter, or by 0.04 × 10²¹ V/m² where it is small.", "Where the asymmetry is near 1, Vzz's sign and axis say little."]}, "run_times": {"this_property": ["r²SCAN single point with electric field gradients, 2 runs (12 atoms): 4 s (450 k-points) and 12 s (924 k-points) on 16 vCPUs.", "r²SCAN single point (12 atoms, 450 k-points): 8 s on 16 vCPUs (Intel Xeon).", "Together these used 6.4 vCPU-minutes."]}}